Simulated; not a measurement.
{"material": "amorphous Sb₄₅Ag₅Se₅₀", "nominal_atomic_percent": {"Ag": 5.0, "Sb": 45.0, "Se": 50.0}, "how_its_cells_were_made": "The learned potential PET-MAD-S 1.6 cooled 6 melts of about 100 atoms (starting temperature 1000 to 1200 K) at 8.2 to 9.3 K/ps, under 1 GPa and with its pressure corrected to DFT's, to 45% of their starting temperature, and then to 300 K in a few ps. VASP, in r²SCAN+rVV10 without spin, then relaxed each glass's atoms and volume at 0 K. The melts were cooled under a load, which was chosen to bring six trial glasses near their measured densities. So fast a quench leaves more disorder than a real glass has, and the composition may really crystallise or unmix.", "cell": "Number 6 of 6. One cell's values scatter about the glass's.", "atoms_in_the_cell": {"Ag": 5, "Sb": 45, "Se": 50}, "structure": {"method": "A learned potential's quench, last relaxed in r²SCAN+rVV10 by our DFT code.", "cubic_cell_side_angstrom": 14.397, "positions_angstrom": {"Ag": [[12.93, 8.97, 12.86], [3.58, 5.68, 1.63], [4.07, 12.66, 4.45], [0.99, 13.95, 8.56], [2.28, 1.95, 9.84]], "Sb": [[14.35, 5.04, 12.51], [6.84, 5.67, 4.06], [7.62, 11.52, 2.64], [2.88, 6.47, 4.68], [13.07, 14.32, 6.91], [10.74, 7.79, 2.46], [10.22, 0.54, 6.73], [4.95, 0.85, 4.19], [12.0, 3.2, 1.22], [9.61, 3.82, 12.03], [12.83, 12.99, 3.32], [1.36, 10.37, 7.1], [3.35, 9.42, 1.78], [9.47, 6.41, 13.67], [5.61, 3.6, 12.19], [5.88, 7.16, 9.55], [1.82, 1.11, 13.34], [1.95, 12.57, 13.63], [1.46, 2.76, 2.3], [4.1, 9.23, 7.8], [14.1, 9.64, 1.76], [4.08, 7.16, 12.35], [9.98, 11.11, 5.68], [2.63, 1.6, 5.75], [4.89, 10.87, 10.79], [10.02, 12.07, 14.0], [7.15, 3.95, 1.71], [9.66, 11.28, 10.36], [2.76, 12.85, 10.86], [4.96, 14.13, 8.47], [13.44, 6.02, 3.84], [9.42, 7.26, 9.58], [5.54, 9.11, 5.28], [5.34, 13.34, 14.36], [12.34, 13.46, 12.77], [13.45, 8.9, 9.92], [11.23, 3.55, 6.27], [8.2, 1.91, 3.49], [12.83, 2.63, 10.0], [1.22, 7.57, 12.97], [6.7, 11.23, 12.99], [6.44, 2.9, 7.84], [10.26, 1.36, 9.53], [1.18, 5.86, 9.07], [11.79, 6.44, 6.2]], "Se": [[11.61, 10.32, 2.16], [9.61, 4.84, 1.41], [0.89, 4.91, 5.32], [7.71, 2.49, 13.25], [13.97, 11.48, 13.23], [2.68, 13.55, 6.66], [7.58, 8.5, 11.02], [0.73, 11.8, 2.73], [14.0, 1.29, 1.15], [0.47, 11.27, 9.33], [5.16, 7.72, 2.18], [4.48, 4.41, 4.17], [7.39, 13.92, 1.46], [5.53, 5.64, 13.91], [2.19, 4.41, 11.06], [13.59, 2.75, 7.47], [10.89, 9.26, 8.72], [3.27, 10.05, 4.45], [10.64, 1.45, 2.56], [6.77, 11.41, 5.19], [13.14, 6.02, 10.18], [6.97, 4.77, 10.3], [1.2, 4.98, 0.96], [3.94, 0.68, 11.73], [0.07, 0.72, 10.7], [3.68, 2.87, 7.81], [3.69, 6.68, 7.22], [12.09, 6.7, 13.88], [11.46, 2.41, 13.17], [9.35, 12.67, 7.67], [8.52, 8.35, 1.48], [11.78, 12.84, 10.32], [12.62, 11.78, 5.68], [8.47, 13.17, 12.16], [13.89, 0.66, 4.57], [6.42, 0.58, 6.35], [1.73, 8.14, 10.46], [4.64, 11.76, 1.95], [8.36, 3.86, 5.3], [9.81, 7.52, 4.91], [14.26, 8.21, 7.47], [4.27, 9.49, 13.46], [3.39, 1.54, 1.07], [10.02, 3.84, 8.56], [7.72, 7.14, 7.62], [6.88, 1.23, 9.71], [9.59, 12.89, 3.85], [0.04, 8.4, 4.07], [10.42, 9.92, 12.56], [6.13, 11.82, 8.66]]}}, "density": {"method": "The volume that VASP's r²SCAN+rVV10 gave after the learned potential's quench.", "known_error": "It was about 4% under the measured density in 32 chalcogenide glasses and films.", "g_per_cm3": 5.55}, "thermal_conductivity": {"method": "Calculated by the harmonic theory of Allen and Feldman, in r²SCAN+rVV10 without spin, by our plane-wave PAW DFT code. That relaxed the cell's atoms again at its volume, to 0.003 eV/Å, and found its force constants by perturbation theory, at 420 eV and Γ. They were interpolated to 4×4×4 wavevectors, with the long-ranged forces of the Born charges. A mode's diffusivity sums its couplings to the others by the heat flux, and we gave that sum's delta function a Gaussian's standard deviation of 0.32 meV, which is four spacings of the lower half of the modes. The modes have Bose–Einstein statistics, and the structure is frozen at every temperature. Anharmonicity, the long free paths of sound waves, any electrons' heat and a film's interfaces are left out.", "known_error": "It usually reads low, and it failed its check on changes. For about 35 chalcogenide glasses and films at room temperature, it gave a median of about 0.75 of the measured value, and 0.6 to 1.15 for eight in ten. Most bulk selenides read about 0.7, as did Ge₂Sb₂Te₅, the best-measured film, while one laboratory's films and two Te-rich glasses mostly read high. It followed the changes among bulk Ge–Ga–Se glasses, but among like tellurides it did worse than assuming none. Other temperatures are unchecked, and many such glasses soften or crystallise below 600 K.", "at_300_k_w_per_m_k": 0.171, "along_x_y_and_z_at_300_k_w_per_m_k": [0.178, 0.166, 0.168], "by_temperature_w_per_m_k": {"100 K": 0.155, "150 K": 0.164, "200 K": 0.168, "250 K": 0.17, "300 K": 0.171, "400 K": 0.172, "500 K": 0.172, "600 K": 0.173}}, "dielectric_response": {"method": "Perturbation theory in r²SCAN+rVV10 by our DFT code, on one shifted k-point, with the ions' part from the harmonic modes at Γ. One soft mode can dominate that part in a cell.", "known_error": "These weren't checked against measurements, and defect levels in a quenched cell's gap can inflate them. In 99 chalcogenide cells the electronic constant was a median 6% above that of a method in VASP, and the static one 9%. In this cell, the program warned that the k-points may be too few for this response.", "electronic_dielectric_constant": 14.1, "static_dielectric_constant": 34.0, "mean_born_charges_e": {"Ag": 1.1, "Sb": 2.39, "Se": -2.26}}, "run_times": ["r²SCAN+rVV10 relaxation, perturbation theory with a field and Allen–Feldman sums in our DFT code (100 atoms): 4,278 s on 16 vCPUs (AMD EPYC)."]}